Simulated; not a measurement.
{"formula": "SnTe5", "space_group": "C2/m", "property": "electric field gradients and quadrupole couplings", "method": {"name": "r²SCAN+rVV10", "program": "dft", "known_error": "In our tests on 74 crystals, 83 quadrupole couplings of various elements lay typically 10% from the measured ones, and within 25% four times in five, though small ones can be far off."}, "notes": ["The gradients are for atoms at rest. Vzz is the tensor's principal value of largest size. A site's number counts its element's sites in the structure's order.", "Spin–orbit coupling is left out, which can move the gradients at and beside Sn and Te. In our tests it moved some heavy elements' by next to nothing, and Bi's in Bi₂Se₃ by over half."], "caution": "Some of these results are doubtful; see the notes after them.", "structure": {"cell": {"a": 13.623, "b": 4.165, "c": 7.114, "beta": 100.37}, "sites": [["Sn", "2a", 0, 0, 0], ["Te", "2d", 0, 0.5, 0.5], ["Te", "4i", 0.1359, 0, 0.3772], ["Te", "4i", 0.3666, 0, 0.1132]], "relaxed_in": "r²SCAN+rVV10", "starting_structure": "a calculated one from the Open Quantum Materials Database"}, "values": {"sites": {"Sn": {"Vzz_1e21_V_per_m2": 0.89, "asymmetry": 0.21, "Vzz_axis": "at 39° to its shortest bond (to Te)"}, "Te1": {"Vzz_1e21_V_per_m2": 5.15, "asymmetry": 0.24}, "Te2": {"Vzz_1e21_V_per_m2": -10.7, "asymmetry": 0.04}, "Te3": {"Vzz_1e21_V_per_m2": 10.8, "asymmetry": 0.84}}}, "ground_state": {"method": "r²SCAN+rVV10", "program": "dft", "energy_above_hull_meV_per_atom": 60, "magnetic_order": "none"}, "notes_on_the_results": {"notes": ["By Löwdin's projections, Sn's p orbital along the axis of Vzz holds 0.75 electrons, and the two across it 0.77 each on average. These counts move charge from anions to cations, so they compare only between sites with like neighbours, and to about 0.03 electron. In our tests an imbalance of under 0.2 electron followed the gradient poorly.", "At Te1, Te2 and Te3, a coarser mesh of k-points may change the gradient by up to a quarter, or by 0.04 × 10²¹ V/m² where it is small.", "Where the asymmetry is near 1, Vzz's sign and axis say little.", "The remaining notes are on the crystal's structure and ground state.", "The crystal's relaxation began in space group P-1 with 6 atoms in the primitive cell, and ended within 0.03 Å of the higher symmetry of space group C2/m.", "Another structure of this formula, one from Alexandria in space group P2/m, lies 17 meV per atom below the crystal."]}, "run_times": {"this_property": ["r²SCAN+rVV10 single point with electric field gradients, 2 runs (6 atoms): 24 s (960 k-points) and 44 s (2,000 k-points) on 16 vCPUs (AMD EPYC).", "r²SCAN+rVV10 single point (6 atoms, 432 k-points): 18 s on 16 vCPUs (AMD EPYC).", "Together these used 23 vCPU-minutes."]}}